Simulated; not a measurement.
{"formula": "NaAsS2", "space_group": "P2_1/c", "property": "an insulator's gap by self-consistent GW, with excitons in the screening", "method": {"name": "QSGW with the vertex, starting from the crystal as relaxed in r²SCAN", "program": "VASP 6.6.1; our DFT code", "as_run": ["QSGW with the vertex, by VASP on top of our DFT code's G₀W₀, on the structure that r²SCAN relaxed in our DFT code, without spin–orbit coupling or phonons. Starting from HSE06, the levels and orbitals are iterated in both G and the screening, first plainly and then with the attraction between electrons and holes in the screening."], "by_quantity": ["band gap, least direct gap: QSGW with the vertex"], "in_general": "Quasiparticle self-consistent GW, with a vertex that adds the attraction between electrons and holes to its screening, and so removes most of plain QSGW's excess. A like method missed measured gaps by 0.3 eV on average over 101 crystals (Großmann and colleagues, 2025). Spin–orbit coupling and phonons, which both narrow gaps, are left out. Our DFT code calculates the first step and VASP the further cycles. Our own scripts extrapolate the first step in plane waves and k-points, add the cycles' change, corrected for their coarse mesh, and interpolate onto denser bands.", "caveats": ["The vertex's step is from 4 k-points, with 48 filled bands and 52 empty ones. The numerical error is about ±0.27 eV, its largest part from the vertex's bands and cycles."]}, "notes": ["QSGW with the vertex, by VASP on top of our DFT code's G₀W₀, on the structure that r²SCAN relaxed in our DFT code, without spin–orbit coupling or phonons. Starting from HSE06, the levels and orbitals are iterated in both G and the screening, first plainly and then with the attraction between electrons and holes in the screening.", "The attraction between electrons and holes makes the electrons screen more strongly, and that is what narrows the gap."], "values": {"band_gap_by_QSGW_with_the_vertex_in_eV": 2.7, "least_direct_gap_by_QSGW_with_the_vertex_in_eV": 2.7}, "structure": {"cell": {"a": 5.855, "b": 11.526, "c": 5.608, "beta": 90.65}, "sites": [["Na", "4e", -0.0013, 0.1248, 0.2631], ["As", "4e", 0.4423, 0.1444, 0.7499], ["S", "4e", 0.0725, 0.1258, 0.7644], ["S", "4e", 0.4942, 0.6606, 0.1605]], "relaxed_in": "r²SCAN", "starting_structure": "a measured one from the Crystallography Open Database"}, "notes_on_the_results": {"notes": ["Band gap by QSGW with the vertex: 2.70 eV, direct, at the zone-boundary point k = (0.5, 0, 0). Here k is in the reciprocal axes of the conventional cell.", "Between the two edge states HSE06 gives a gap of 2.02 eV, one step of GW from it gives 2.74, QSGW gives 3.03 and QSGW with the vertex gives 2.70."], "on_the_method": {"uncertainty_of_the_calculation": {"band gap": "0.27 eV"}}}, "run_times": {"this_calculation": ["Our DFT code, G₀W₀@HSE06 quasiparticle energies with their ground state, 2 runs (16 atoms, 931 bands, 100 eV screening cutoff): 42 s (8 k-points) and 91 s (18 k-points) on 16 vCPUs (Intel Xeon).", "Our DFT code, G₀W₀@r²SCAN quasiparticle energies with their ground state, 3 runs (16 atoms, 2 k-points): from 21 s (931 bands, 100 eV screening cutoff) to 64 s (1,893 bands, 165 eV screening cutoff) on 4 vCPUs (Intel Xeon), summing to 1.9 min.", "Our DFT code, G₀W₀@r²SCAN quasiparticle energies with their ground state (16 atoms, 2 k-points, 3,675 bands, 260 eV screening cutoff): 72 s on 16 vCPUs (Intel Xeon).", "Our DFT code, r²SCAN single point with band energies, 2 runs (16 atoms, 24 k-points): 12 s (bands at 10 k-points) and 18 s (bands at 1 k-point) on 4 vCPUs (Intel Xeon)."]}}